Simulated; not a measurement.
{"material": "monolayer MoSSe (Se side down) on As(0001)", "family": "contacts to monolayer semiconductors", "design": {"channel": "Se-down-MoSSe", "contact": "As", "face": null}, "system": "monolayer MoSSe (Se side down) on As(0001)", "channel": "MoSSe (Se side down)", "contact": "As", "contact_structure": "arsenic type", "contact_face": "(0001)", "method": "One unstrained sheet on a slab of the contact, relaxed in r²SCAN+rVV10 by our DFT code, with 0.1 eV of Gaussian smearing, from a structure that the learned potential PET-MAD had chosen and relaxed. The free sheet's HSE06 band edges, with spin–orbit shifts from r²SCAN in VASP, are placed by the electrostatic potential at the sheet's innermost atoms. The values are the cells' weighted mean.", "check_against_measurements": {"summary": "Against published spectra of 18 monolayers on clean conductors (such as those of Bruix et al.), hole barriers were 0.20 eV off (root mean square, and 0.64 at worst), and the change from one channel to another 0.13 eV off, while three monolayer transistors' electron barriers (Xing et al. and Liu et al.) were 0.16 to 0.63 eV under the calculated ones. The change from one contact to another is much less sure: in those spectra it was 0.23 eV off, no better than predicting no change (0.20), and in devices, mostly of thicker flakes that were calculated as one sheet, it was 0.34 eV off against 0.42, a gain that rests on one laboratory's series, with only 5 of 14 large calculated changes measured at half their size or more. One more measured contact gave no result, as its relaxation didn't settle. A later comparison, with one spectrum each of MoSSe, WSSe, PtTe₂, phosphorene, arsenene and PbI₂ (such as that of Sakano et al.), was worse: their hole barriers were 0.38 eV off (0.73 for phosphorene), and a change of channel 0.41 eV, against 0.73 for predicting none. Beyond those, only the dichalcogenides of Mo and W, PtSe₂, InSe and GaSe were compared. The other properties, the metallic compounds and most of the other contacts weren't.", "properties": {"electron barrier": {"bar": "missed, with an error of 0.23 eV in a change of contact in spectra, against 0.20 for predicting no change, though it met the bar in devices and, over all the spectra, for a change of channel", "least_change_taken_as_resolved": "0.45 eV"}, "hole barrier": {"bar": "missed, with an error of 0.23 eV in a change of contact in spectra, against 0.20 for predicting no change, though it met the bar in devices and, over all the spectra, for a change of channel", "least_change_taken_as_resolved": "0.45 eV"}}, "failed": {"a barrier's change between two contacts, against spectra": "an error in a change of 0.23 eV, against a bar of 0.40 and 0.20 for predicting no change, though it beat that against devices"}}, "limits": "This is an ideal, clean and static contact to an undoped sheet, unlike a metal that is evaporated straight onto one. The free sheet's edges are moved rigidly, which leaves out the contact's screening of the gap and the mixing of their states. Barriers read from transistors can be far lower. Only pure Fe, Co and Ni have spin, and no charge density wave is looked for, though a contact's free top layer can relax into one. The sheet can shift one thin slab's work function by up to about 0.3 eV.", "notes": ["its edges are moved with the potential at its middle, so once carriers enter a band that lies on one side, the barriers can be off by about 0.3 eV"], "definitions": "The electron barrier is the sheet's conduction edge less the Fermi level, and the hole barrier the Fermi level less its valence edge. The spacing is between the two facing planes of atoms. The work of separation parts the two without letting either relax.", "free_sheet": {"structure": "Janus 2H", "lattice_A": [3.237, 3.237], "ionisation_energy_eV": 5.588, "electron_affinity_eV": 3.641}, "values": {"electron_barrier_eV": 0.672, "hole_barrier_eV": 1.275, "work_function_of_slab_underside_eV": 4.358, "vacuum_level_change_on_adding_sheet_eV": 0.699, "rigid_work_of_separation_J_per_m2": 0.27, "spacing_between_outer_planes_A": 3.471}, "cells": [{"contact_thickness": "6 planes", "contact_strains": [-0.0058, -0.0058], "area_A2": 36.29, "weight": 0.5, "values": {"electron_barrier_eV": 0.661, "hole_barrier_eV": 1.286, "work_function_of_slab_underside_eV": 4.345, "vacuum_level_change_on_adding_sheet_eV": 0.701, "rigid_work_of_separation_J_per_m2": 0.269, "spacing_between_outer_planes_A": 3.471}, "largest_force_eV_per_A": 0.013, "structure_from_learned_potential": {"cell_A": [[6.473, 0.0, 0.0], [-3.237, 5.606, 0.0], [0.0, 0.0, 30.54]], "symbols": ["Mo", "S", "Se", "Mo", "S", "Se", "Mo", "S", "Se", "Mo", "S", "Se", "As", "As", "As", "As", "As", "As", "As", "As", "As", "As", "As", "As", "As", "As", "As", "As", "As", "As"], "positions_A": [[0.624, 4.663, 22.009], [0.626, 6.534, 23.538], [0.632, 6.526, 20.327], [-0.988, 7.472, 22.008], [-0.994, 9.34, 23.54], [-0.992, 9.34, 20.324], [3.859, 4.671, 22.008], [3.864, 6.539, 23.538], [3.872, 6.546, 20.326], [2.244, 7.47, 22.009], [2.239, 9.34, 23.539], [2.234, 9.341, 20.328], [-0.009, -0.01, 16.821], [3.231, 1.867, 16.823], [0.006, 3.731, 16.818], [1.078, 1.864, 15.51], [4.314, 3.733, 15.513], [1.077, 5.605, 15.509], [2.158, 3.737, 12.645], [-1.079, 5.606, 12.645], [5.394, 1.869, 12.645], [3.237, 5.606, 11.334], [3.237, 1.869, 11.334], [0.0, 3.737, 11.334], [1.079, 1.869, 8.316], [4.316, 3.737, 8.316], [1.079, 5.606, 8.316], [2.158, 3.737, 7.0], [-1.079, 5.606, 7.0], [5.394, 1.869, 7.0]]}, "structure_after_dft": {"cell_A": [[6.473, 0.0, 0.0], [-3.237, 5.606, 0.0], [0.0, 0.0, 30.54]], "symbols": ["Mo", "S", "Se", "Mo", "S", "Se", "Mo", "S", "Se", "Mo", "S", "Se", "As", "As", "As", "As", "As", "As", "As", "As", "As", "As", "As", "As", "As", "As", "As", "As", "As", "As"], "positions_A": [[0.625, 4.664, 21.662], [0.629, 6.533, 23.186], [0.633, 6.528, 19.971], [-0.985, 7.472, 21.661], [-0.992, 9.34, 23.184], [-0.992, 9.34, 19.964], [3.86, 4.673, 21.662], [3.867, 6.541, 23.186], [3.87, 6.547, 19.972], [2.246, 7.471, 21.664], [2.24, 9.341, 23.186], [2.234, 9.34, 19.974], [-0.005, -0.004, 16.5], [3.231, 1.872, 16.5], [0.01, 3.738, 16.497], [1.077, 1.866, 15.195], [4.317, 3.737, 15.2], [1.078, 5.61, 15.196], [2.158, 3.737, 12.822], [-1.079, 5.606, 12.822], [5.394, 1.869, 12.822], [3.237, 5.606, 11.54], [3.237, 1.869, 11.54], [0.0, 3.737, 11.54], [1.079, 1.869, 9.148], [4.316, 3.737, 9.148], [1.079, 5.606, 9.148], [2.158, 3.737, 7.848], [-1.079, 5.606, 7.848], [5.394, 1.869, 7.848]]}}, {"contact_thickness": "8 planes", "contact_strains": [-0.0058, -0.0058], "area_A2": 36.29, "weight": 0.5, "values": {"electron_barrier_eV": 0.684, "hole_barrier_eV": 1.264, "work_function_of_slab_underside_eV": 4.37, "vacuum_level_change_on_adding_sheet_eV": 0.698, "rigid_work_of_separation_J_per_m2": 0.272, "spacing_between_outer_planes_A": 3.47}, "largest_force_eV_per_A": 0.009, "structure_from_learned_potential": {"cell_A": [[6.473, 0.0, 0.0], [-3.237, 5.606, 0.0], [0.0, 0.0, 34.828]], "symbols": ["Mo", "S", "Se", "Mo", "S", "Se", "Mo", "S", "Se", "Mo", "S", "Se", "As", "As", "As", "As", "As", "As", "As", "As", "As", "As", "As", "As", "As", "As", "As", "As", "As", "As", "As", "As", "As", "As", "As", "As"], "positions_A": [[0.613, 2.856, 26.296], [0.618, 4.724, 27.826], [0.626, 4.73, 24.614], [-1.001, 5.655, 26.296], [-1.006, 7.525, 27.826], [-1.012, 7.526, 24.616], [3.853, 2.847, 26.296], [3.855, 4.717, 27.826], [3.861, 4.711, 24.614], [2.241, 5.656, 26.296], [2.234, 7.524, 27.828], [2.237, 7.523, 24.611], [-0.008, 0.003, 21.108], [3.243, 1.862, 21.107], [-0.005, 3.732, 21.114], [1.078, 1.87, 19.803], [4.317, 3.738, 19.803], [1.076, 5.602, 19.796], [2.158, 3.737, 16.904], [-1.079, 5.606, 16.904], [5.394, 1.869, 16.904], [3.237, 5.606, 15.592], [3.237, 1.869, 15.592], [0.0, 3.737, 15.592], [1.079, 1.869, 12.698], [4.316, 3.737, 12.698], [1.079, 5.606, 12.698], [2.158, 3.737, 11.388], [-1.079, 5.606, 11.388], [5.394, 1.869, 11.388], [3.237, 5.606, 8.316], [3.237, 1.869, 8.316], [0.0, 3.737, 8.316], [1.079, 1.869, 7.0], [4.316, 3.737, 7.0], [1.079, 5.606, 7.0]]}, "structure_after_dft": {"cell_A": [[6.473, 0.0, 0.0], [-3.237, 5.606, 0.0], [0.0, 0.0, 34.828]], "symbols": ["Mo", "S", "Se", "Mo", "S", "Se", "Mo", "S", "Se", "Mo", "S", "Se", "As", "As", "As", "As", "As", "As", "As", "As", "As", "As", "As", "As", "As", "As", "As", "As", "As", "As", "As", "As", "As", "As", "As", "As"], "positions_A": [[0.614, 2.862, 25.741], [0.622, 4.731, 27.264], [0.625, 4.736, 24.051], [-0.999, 5.661, 25.743], [-1.004, 7.53, 27.265], [-1.011, 7.53, 24.053], [3.854, 2.852, 25.741], [3.858, 4.722, 27.265], [3.862, 4.717, 24.051], [2.244, 5.662, 25.74], [2.237, 7.529, 27.264], [2.237, 7.529, 24.043], [-0.008, 0.005, 20.58], [3.246, 1.867, 20.577], [-0.003, 3.733, 20.582], [1.08, 1.868, 19.28], [4.315, 3.741, 19.278], [1.076, 5.602, 19.273], [2.158, 3.737, 16.9], [-1.079, 5.606, 16.9], [5.394, 1.869, 16.9], [3.237, 5.606, 15.616], [3.237, 1.869, 15.616], [0.0, 3.737, 15.616], [1.079, 1.869, 13.166], [4.316, 3.737, 13.166], [1.079, 5.606, 13.166], [2.158, 3.737, 11.881], [-1.079, 5.606, 11.881], [5.394, 1.869, 11.881], [3.237, 5.606, 9.48], [3.237, 1.869, 9.48], [0.0, 3.737, 9.48], [1.079, 1.869, 8.18], [4.316, 3.737, 8.18], [1.079, 5.606, 8.18]]}}], "notes_on_the_results": {"notes": ["the sheet is polar, so its ionisation energy and affinity are those of the side that faces the contact; on the free sheet's far side the vacuum level differs from that side's by +0.74 eV, in r²SCAN"]}, "run_times": ["starting structure from the learned potential PET-MAD, 2 runs (30 to 36 atoms): 25 to 28 s each on 16 vCPUs (AMD EPYC).", "r²SCAN+rVV10 relaxation in our DFT code, 2 runs (30 to 36 atoms): 260 to 509 s each on 16 vCPUs (AMD EPYC).", "r²SCAN+rVV10 single point in our DFT code, 2 runs (30 to 36 atoms): 79 to 82 s each on 16 vCPUs (AMD EPYC).", "r²SCAN+rVV10 single points on the whole and its two parts in our DFT code, 2 runs (30 to 36 atoms): 91 to 98 s each on 16 vCPUs (AMD EPYC, Intel Xeon)."]}